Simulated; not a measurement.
{"formula": "GdTi2O5", "space_group": "Pbam", "property": "Mössbauer parameters", "of": {"nucleus": "155Gd"}, "method": {"name": "r²SCAN", "program": "dft", "known_error": "In our tests its isomer shifts missed 17 measured ones by 0.02 mm/s on average, of a range of 0.7."}, "notes": ["The parameters are for atoms at rest. Velocities are for the γ ray of 86.5 keV. They are calculated without the U, on the structure and in the magnetic order that r²SCAN+U gave. The coupling is eQVzz, for the ground level's tabulated quadrupole moment Q of +1270 mb (Stone, IAEA, INDC(NDS)-0833, 2021).", "The isomer shift is against a source in SmPd₃, from the density at the nucleus by a straight line that is fitted to the measured shifts of 17 sites. Thirteen of those sites are in closely related silicides, and none is in an oxide. In our tests on three metals, Vzz was 0.4 to 1.6 times the measured one.", "Spin–orbit coupling is left out, which can move the gradients at and beside Gd. In our tests it moved some heavy elements' by next to nothing, and Bi's in Bi₂Se₃ by over half.", "The gradients are those of the magnetic state, whose order, uneven filling of the orbitals or slight distortion can give a site a gradient or an asymmetry that the structure's symmetry forbids.", "Where the asymmetry is near 1, the signs and Vzz's axis say little.", "The remaining notes are on the crystal's structure and ground state.", "In our tests on oxides, the gap in r²SCAN with a U missed measured ones by 0.5 eV on average, and was about as often too wide as too narrow.", "r²SCAN+U can choose the wrong magnetic order, or give one to a crystal that really has none."], "caution": "The crystal's structure or ground state is in some doubt; see the notes after the results.", "structure": {"cell": {"a": 7.611, "b": 8.592, "c": 5.857}, "sites": [["Gd", "4g", 0.1439, 0.331, 0], ["Ti", "4e", 0, 0, 0.2474], ["Ti", "4h", 0.1161, 0.6456, 0.5], ["O", "4f", 0, 0.5, 0.2822], ["O", "4g", 0.1732, 0.0593, 0], ["O", "4h", 0.1633, 0.087, 0.5], ["O", "8i", 0.1088, 0.7905, 0.2501]], "relaxed_in": "r²SCAN+U (U = 1.4 eV on Ti)", "starting_structure": "a guess, made by putting other elements into another crystal's structure, and relaxing or resizing it with learned potentials"}, "values": {"sites": {"Gd": {"isomer_shift_mm_per_s": 0.62, "quadrupole_coupling_mm_per_s": 6.03, "Vzz_1e21_V_per_m2": 13.7, "asymmetry": 0.97}}}, "ground_state": {"method": "r²SCAN+U", "program": "dft", "energy_above_hull_meV_per_atom": 0, "magnetic_order": "antiferromagnetic", "kind_of_order_is_decided_in_this_method": false}, "notes_on_the_results": {"notes": ["At Gd the asymmetry is so near 1 that the quadrupole coupling and Vzz have no sign.", "No hyperfine field is given, since in our tests at Eu and Gd its contact part was 3 to 8 times the whole measured field.", "The remaining notes are on the crystal's structure and ground state.", "The magnetic order is undecided, since the lowest states are too close to rank with confidence.", "The electrons with a U may settle in several states, and this is the lowest that a search found in this cell."]}, "run_times": {"this_property": ["r²SCAN single point, 2 runs (32 atoms, spin-polarised): 58 s (24 k-points) and 1.9 min (112 k-points) on 16 vCPUs (AMD EPYC).", "r²SCAN single point with electric field gradients (32 atoms, 112 k-points, spin-polarised): 2.5 min on 16 vCPUs (AMD EPYC).", "Together these used 85 vCPU-minutes."]}}